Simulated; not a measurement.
{"material": "amorphous Zr₅₉Nb₁₁Te₃₀ oxide", "family": "optical oxide films and glasses", "design": {"base": "Zr", "second": "Te", "second_percent": 30, "third": "Nb", "third_percent": 11, "fourth": null, "fourth_percent": 0}, "nominal_atomic_percent": {"Nb": 3.6, "O": 67.27, "Te": 9.82, "Zr": 19.31}, "method": "One cell of this glass, which learned potentials quenched from the melt and DFT then relaxed. One cell's values scatter about the glass's. Springs kept the hot anions from pairing. So fast a quench leaves more disorder than a real glass has, and the composition may really crystallise or unmix. VASP then calculated the cells in r²SCAN+rVV10 at one k-point, without spin. A cell counts as relaxed if no force is over 0.15 eV/Å. A learned potential proposes how the ions follow a strain or a field, and directions in which it slides are pinned. That can leave one cell's modulus a fifth too high. The moduli are Voigt's averages, an upper bound. Neighbours are counted within 1.32 times the cation's usual distance to its three nearest anions, and their means are over the cations. The mean bond length averages each kind of bond's median. The formation energy is from the elements' crystals and molecules, whose runs had their own cutoff and k-meshes, with no correction. The electrons' responses are plain r²SCAN's. The spectrum is of independent electrons on a finer mesh, with the empty bands raised by HSE06's shift. Tauc's line is fitted where α is 30,000 to 200,000 per cm, and no gap is given where it ends well below the cells' lowest transitions. The index is at 633 nm, from ε∞ in a finite field, with that spectrum's dispersion.", "check_against_measurements": {"summary": "Against measurements on dense films and bulk glasses of oxides and oxynitrides, this method's mean error, and its root-mean-square error in a change, were: density 1% low and 5% (45 cases); Young's modulus 18% low and 21% (29 cases); index 1% high and 3% (34 cases); dielectric constant κ 3% low and 37% (76 cases); Tauc gap 13% low and 23% (31 cases, and 1 with no value). Over amorphous materials of all sorts, they were 1% high and 2% for 50 bond lengths, and 1% high and 13% for 53 coordination numbers. No formation energy or thermal conductivity was compared.", "properties": {"density": {"bar": "met", "least_change_taken_as_resolved": "12%"}, "Young's modulus": {"bar": "missed, with an error in a change of 21% (23% among films), against a bar of 11% and 64% for predicting no change", "least_change_taken_as_resolved": "26%"}, "refractive index": {"bar": "missed, with an error in a change of 4.1% among films, against a bar of 3.5% and 19% for predicting no change", "least_change_taken_as_resolved": "7%"}, "dielectric constant κ": {"bar": "missed, with an error in a change of 37% (45% among films), against a bar of 15% and 90% for predicting no change", "least_change_taken_as_resolved": "57%"}, "Tauc gap": {"bar": "missed, with an error in a change of 23%, against a bar of 9% and 39% for predicting no change", "least_change_taken_as_resolved": "26%"}, "mean bond length": {"bar": "missed, with an error in a change of 2.7% among films, against a bar of 2% and 22% for predicting no change", "least_change_taken_as_resolved": "4%"}, "mean coordination number": {"bar": "missed, with an error in a change of 13% (15% among films), against a bar of 10% and 69% for predicting no change", "least_change_taken_as_resolved": "17%"}}}, "known_limit": "In the comparison with measurements, five of nine films with much La or Zr had a calculated κ of 1.6 to 1.8 times the measured one, though two of LaLuO₃ had a third too little. So a rise in κ that comes from adding either may not be real.", "atoms_in_the_cell": {"Nb": 4, "O": 68, "Te": 10, "Zr": 19}, "density_g_per_cm3": 5.583, "youngs_modulus_gpa": 105.97, "mean_coordination": 6.121, "mean_bond_length_angstrom": 2.096, "formation_energy_ev_per_atom": -2.797, "bulk_modulus_gpa": 85.964, "shear_modulus_gpa": 40.929, "failures": [], "structure_from_the_learned_potential": {"cubic_cell_side_angstrom": 11.01, "positions_angstrom": {"Nb": [[10.589, 9.732, 0.094], [7.239, 1.41, 6.878], [2.775, 5.856, 1.765], [1.654, 8.102, 4.902]], "O": [[7.678, 6.83, 4.968], [4.948, 10.727, 3.687], [4.652, 9.595, 9.384], [9.233, 5.924, 0.974], [9.004, 0.552, 6.331], [5.546, 8.421, 6.981], [0.187, 3.536, 9.7], [9.662, 5.365, 3.476], [4.299, 4.811, 7.421], [1.197, 2.267, 1.976], [10.747, 9.414, 9.172], [1.912, 9.51, 3.682], [7.307, 3.261, 0.728], [6.243, 8.123, 10.69], [5.254, 2.933, 2.354], [10.265, 3.565, 1.006], [10.986, 4.512, 5.26], [4.491, 6.839, 9.008], [7.449, 0.959, 3.317], [3.895, 8.561, 4.662], [5.659, 1.186, 5.594], [4.288, 5.694, 3.099], [9.059, 5.552, 9.433], [7.323, 5.091, 7.114], [5.197, 6.166, 5.358], [8.39, 8.041, 2.776], [6.389, 10.778, 7.418], [0.723, 5.502, 1.808], [9.446, 2.767, 3.154], [2.355, 8.062, 9.424], [7.171, 4.429, 3.8], [0.563, 0.532, 7.598], [9.471, 3.932, 7.158], [6.456, 10.652, 1.045], [4.316, 5.932, 0.476], [6.758, 5.714, 1.556], [2.514, 6.862, 6.23], [9.277, 10.188, 3.981], [4.628, 3.478, 5.138], [2.312, 3.744, 6.231], [3.304, 10.717, 6.615], [2.685, 7.619, 1.602], [9.582, 6.791, 6.53], [1.906, 5.655, 10.656], [6.52, 5.072, 9.818], [9.074, 8.002, 10.4], [0.277, 6.478, 8.908], [9.035, 10.461, 1.201], [2.216, 1.94, 9.933], [10.011, 0.783, 10.211], [7.948, 10.336, 9.658], [7.377, 7.314, 8.503], [0.066, 8.317, 1.17], [4.963, 2.628, 10.218], [1.042, 9.056, 6.582], [10.733, 7.914, 4.409], [3.609, 0.93, 1.178], [7.895, 2.538, 5.382], [8.237, 1.554, 8.479], [8.903, 9.214, 7.311], [5.724, 8.334, 2.718], [0.973, 10.824, 0.402], [3.276, 3.731, 1.123], [7.006, 9.482, 4.908], [6.142, 2.84, 7.606], [2.286, 4.077, 3.501], [0.191, 2.01, 4.934], [1.997, 6.568, 3.814]], "Te": [[0.431, 3.12, 6.507], [7.979, 4.098, 8.658], [4.246, 8.042, 10.523], [2.211, 6.279, 8.817], [4.234, 2.992, 6.949], [1.932, 10.191, 7.816], [3.855, 1.114, 10.33], [3.146, 2.42, 2.521], [7.83, 0.569, 0.119], [3.854, 9.348, 2.877]], "Zr": [[6.504, 9.166, 8.713], [7.609, 6.641, 10.762], [5.712, 6.405, 7.33], [6.25, 2.497, 4.05], [8.833, 8.526, 5.311], [3.291, 5.382, 5.018], [0.439, 2.011, 10.995], [7.304, 9.895, 2.869], [0.232, 3.84, 3.117], [10.164, 7.158, 2.541], [9.6, 7.587, 8.458], [9.658, 0.014, 8.225], [5.148, 10.07, 5.734], [9.282, 1.138, 4.378], [5.409, 4.145, 0.56], [6.2, 6.463, 3.503], [10.87, 5.172, 10.742], [8.879, 5.161, 5.527], [8.388, 4.242, 1.996]]}}, "structure_relaxed_by_dft": {"cubic_cell_side_angstrom": 10.995, "positions_angstrom": {"Nb": [[10.595, 9.714, 0.129], [7.3, 1.4, 6.855], [2.713, 5.858, 1.784], [1.507, 8.2, 4.852]], "O": [[7.529, 6.75, 5.122], [5.149, 10.653, 3.645], [4.591, 9.561, 9.359], [9.213, 5.949, 0.979], [9.041, 0.547, 6.297], [5.534, 8.455, 6.951], [0.418, 3.628, 9.75], [9.569, 5.337, 3.512], [4.355, 4.803, 7.252], [1.176, 2.291, 1.948], [10.782, 9.396, 9.175], [1.602, 9.472, 3.614], [7.211, 3.177, 0.85], [6.137, 8.089, 10.683], [5.15, 2.905, 2.362], [10.252, 3.627, 0.973], [10.95, 4.451, 5.275], [4.611, 6.79, 8.881], [7.475, 0.958, 3.299], [3.712, 8.758, 4.665], [5.673, 1.225, 5.592], [4.322, 5.58, 3.041], [9.091, 5.574, 9.429], [7.334, 5.061, 7.185], [5.057, 6.3, 5.281], [8.175, 7.923, 2.868], [6.401, 10.784, 7.409], [0.663, 5.571, 1.981], [9.438, 2.73, 3.1], [2.431, 8.01, 8.977], [7.12, 4.412, 3.782], [0.585, 0.512, 7.561], [9.456, 3.89, 7.209], [6.454, 10.623, 1.024], [4.291, 5.954, 0.428], [6.757, 5.708, 1.536], [2.329, 6.622, 6.494], [9.193, 10.11, 3.977], [4.648, 3.447, 5.1], [2.309, 3.657, 6.205], [3.352, 10.809, 6.7], [2.943, 7.672, 1.92], [9.542, 6.741, 6.537], [1.86, 5.974, 10.909], [6.594, 5.052, 9.881], [9.112, 7.99, 10.4], [0.341, 6.419, 8.77], [9.034, 10.452, 1.21], [2.248, 1.736, 9.812], [10.05, 0.805, 10.198], [7.951, 10.293, 9.662], [7.399, 7.358, 8.49], [0.037, 8.305, 1.252], [4.844, 2.828, 10.14], [1.177, 9.09, 6.576], [10.609, 7.839, 4.427], [3.62, 1.025, 1.116], [7.943, 2.543, 5.341], [8.26, 1.505, 8.459], [8.981, 9.196, 7.275], [5.543, 8.308, 2.695], [0.998, 10.783, 0.452], [3.204, 3.771, 1.143], [6.963, 9.43, 4.953], [6.194, 2.831, 7.605], [2.283, 4.095, 3.483], [0.238, 1.982, 4.879], [2.046, 6.577, 3.992]], "Te": [[0.474, 3.049, 6.481], [8.031, 4.101, 8.721], [4.162, 7.912, 10.381], [2.231, 6.221, 8.41], [4.337, 2.95, 6.929], [1.996, 10.209, 7.875], [3.97, 1.177, 10.274], [3.125, 2.413, 2.516], [7.834, 0.547, 0.128], [3.849, 9.335, 2.813]], "Zr": [[6.443, 9.175, 8.714], [7.585, 6.676, 10.743], [5.781, 6.445, 7.204], [6.265, 2.496, 4.0], [8.744, 8.447, 5.336], [3.291, 5.288, 5.028], [0.507, 2.036, 10.955], [7.196, 9.91, 2.926], [0.197, 3.835, 3.145], [10.022, 7.136, 2.544], [9.636, 7.575, 8.446], [9.698, 10.988, 8.208], [5.125, 10.107, 5.713], [9.32, 1.093, 4.335], [5.356, 4.2, 0.612], [6.188, 6.436, 3.476], [10.964, 5.268, 10.767], [8.839, 5.081, 5.578], [8.393, 4.221, 1.95]]}}, "run_times": ["melt and quench on the learned potential PET-MAD-S 1.6 (with VASP's single points, to correct its pressure), 6 runs (97 to 104 atoms): 9,158 to 13,725 s each on 4 vCPUs (AMD EPYC).", "r²SCAN+rVV10 relaxation in VASP, 6 runs (97 to 104 atoms): 466 to 2,349 s each on 16 vCPUs (AMD EPYC, Intel Xeon).", "r²SCAN response to a field in VASP, 4 runs (97 to 104 atoms): 1,538 to 3,711 s each on 16 vCPUs (AMD EPYC, Intel Xeon).", "r²SCAN+rVV10 force constants in VASP, 4 runs (97 to 104 atoms): 583 to 966 s each on 16 vCPUs (AMD EPYC, Intel Xeon).", "r²SCAN+rVV10 elastic constants in VASP, 5 runs (97 to 104 atoms): 833 to 1,374 s each on 16 vCPUs (AMD EPYC, Intel Xeon).", "HSE06 levels in VASP, 4 runs (97 to 104 atoms): 164 to 685 s each on 16 vCPUs (AMD EPYC, Intel Xeon).", "r²SCAN optical spectrum in VASP, 4 runs (97 to 104 atoms): 694 to 1,645 s each on 16 vCPUs (AMD EPYC).", "r²SCAN+rVV10 elastic constants in VASP, with no result: 1,642 s on 16 vCPUs (AMD EPYC)."]}